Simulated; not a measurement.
{"formula": "Sr3GeSe4", "space_group": "Pmn2_1", "property": "effective masses", "method": {"name": "r²SCAN+rVV10 without spin–orbit coupling or phonons, as the bare bands' conductivity masses, averaged over each edge's carriers at 300 K", "program": "The DFT code and BoltzTraP2 26.3.1", "known_error": "In our tests against HSE06 with spin–orbit coupling, r²SCAN's mean masses were 8% off for the electrons of 12 semiconductors and 13% off for the holes of nine, which were mostly too light."}, "notes": ["A carrier's mass is the harmonic mean over directions.", "The distance to the next band is the least at one k-point, among the states within 0.1 eV of the edge.", "Spin–orbit coupling splits a degenerate valence top, and can make the holes' density-of-states mass lighter.", "Values are capped at 50 mₑ. A heavier mass is only rough, and the interpolation's noise can make it far too light.", "Coordinates of k are in the reciprocal axes of the conventional cell.", "The remaining notes are on the crystal's structure and ground state.", "The gap in r²SCAN+rVV10 is typically 20 to 30% too narrow, by our tests."], "structure": {"cell": {"a": 12.284, "b": 6.188, "c": 6.188}, "sites": [["Sr", "2a", 0, 0.2453, 0], ["Sr", "4b", 0.2499, 0.2488, 0.499], ["Ge", "2a", 0, 0.7816, 0.4642], ["Se", "2a", 0, 0.1922, 0.4971], ["Se", "2a", 0, 0.7484, 0.0538], ["Se", "4b", 0.2456, 0.7493, 0.4976]], "relaxed_in": "r²SCAN+rVV10", "starting_structure": "a calculated one from the Alexandria database"}, "values": {"electron_mass_mₑ": 0.37, "electron_masses_by_direction_mₑ": {"along b": 0.24, "along c": 0.25, "along a": "over 50"}, "electron_density_of_states_mass_mₑ": 1.3, "effective_density_of_conduction_states_at_300_K_per_cm3": 3.9e+19, "conduction_bottom_at": "zone-boundary point k = (0, 0.5, 0.5)", "distance_to_the_next_conduction_band_eV": 0.0, "hole_mass_mₑ": 0.8, "hole_masses_by_direction_mₑ": {"along c": 0.55, "along b": 0.56, "along a": 6.0}, "hole_density_of_states_mass_mₑ": 1.5, "effective_density_of_valence_states_at_300_K_per_cm3": 4.6e+19, "valence_top_at": "zone-boundary point k = (0.5, 0.5, 0.5)", "distance_to_the_next_valence_band_eV": 0.0}, "ground_state": {"method": "r²SCAN+rVV10", "program": "dft", "energy_above_hull_meV_per_atom": 49, "magnetic_order": "none"}, "notes_on_the_results": {"notes": ["The conduction band comes within 0.02 eV of its bottom at the zone-boundary point k = (0.5, 0.5, 0.5) too.", "Electrons, whose edge lies at the zone-boundary point k = (0, 0.5, 0.5): 0.24 mₑ along b, 0.25 along c and 230 along a, with a harmonic mean of 0.37. Their band comes within 0.02 eV of that edge at the zone-boundary point k = (0.5, 0.5, 0.5), where the gap counts as direct. Their density-of-states mass, with all bands and valleys, is 1.35 mₑ. Two bands meet at the edge, to within 5 meV.", "Two bands meet at the valence top, to within 5 meV."]}, "run_times": {"this_property": ["r²SCAN+rVV10 single point with band energies, 6 runs (16 atoms, 18 k-points): from 14 s (bands at 36 k-points) to 68 s (bands at 320 k-points) on 16 vCPUs (AMD EPYC), summing to 5.1 min.", "r²SCAN+rVV10 single point with band energies (16 atoms, 18 k-points, bands at 1 k-point): 16 s on 4 vCPUs (AMD EPYC).", "BoltzTraP2, band interpolation and Boltzmann transport (16 atoms, 5 bands, 693 irreducible k-points): 14 s on 4 vCPUs (AMD EPYC).", "Together these used 84 vCPU-minutes."]}}